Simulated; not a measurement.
{"formula": "KHo(SO4)2·H2O", "space_group": "P2_1/c", "property": "effective masses", "method": {"name": "r²SCAN without spin–orbit coupling or phonons, as the bare bands' conductivity masses, averaged over each edge's carriers at 300 K", "program": "Our DFT code and BoltzTraP2 26.3.1"}, "notes": ["A carrier's mass is the harmonic mean over directions.", "The distance to the next band is the least at one k-point, among the states within 0.1 eV of the edge.", "A density-of-states mass gives the effective density of states at 300 K, and can lie under the conductivity mass where a band isn't parabolic.", "Real 4f levels, which are left out, can lie within the gap, and then take the place of a band edge.", "The remaining notes are on the crystal's structure and ground state.", "Ho is calculated as trivalent, with its 4f electrons held in the core, so their moment and levels are left out. Its PAW file is pslibrary's, regenerated with an added f projector that was set by agreement with VASP.", "The gap in r²SCAN is usually too narrow, but the 4f levels that are left out, above all Pr's and Tb's, can really lie inside a wide gap, and make the real one narrower still."], "caution": "Some of these results are doubtful; see the notes after them.", "values": {"electron_mass_mₑ": 0.58, "electron_masses_by_direction_mₑ": {"along b": 0.57, "along c": 0.57, "normal to the bc plane": 0.59}, "electron_density_of_states_mass_mₑ": 0.56, "effective_density_of_conduction_states_at_300_K_per_cm3": 1.1e+19, "conduction_bottom_at": "Γ", "distance_to_the_next_conduction_band_eV": 0.11, "hole_mass_mₑ": 27, "hole_masses_by_direction_mₑ": {"along b": 22, "at 3° from [101]": 24, "at 5° from [10−1]": 40}, "hole_density_of_states_mass_mₑ": 16, "effective_density_of_valence_states_at_300_K_per_cm3": 1.6e+21, "valence_top_at": "Γ", "distance_to_the_next_valence_band_eV": 0.0}, "structure": {"cell": {"a": 10.064, "b": 8.189, "c": 10.259, "beta": 119.15}, "sites": [["K", "4e", 0.2074, 0.1659, 0.1849], ["Ho", "4e", 0.2543, 0.641, 0.0399], ["H", "4e", 0.3202, 0.5172, 0.4777], ["H", "4e", 0.44, 0.5581, 0.6387], ["S", "4e", 0.0534, 0.6348, 0.1828], ["S", "4e", 0.4935, 0.2062, 0.5961], ["O", "4e", 0.0627, 0.7407, 0.5813], ["O", "4e", 0.084, 0.7093, 0.3251], ["O", "4e", 0.1014, 0.0638, 0.3861], ["O", "4e", 0.167, 0.5089, 0.202], ["O", "4e", 0.3355, 0.5821, 0.5634], ["O", "4e", 0.3764, 0.6178, 0.9024], ["O", "4e", 0.4002, 0.091, 0.629], ["O", "4e", 0.4022, 0.2102, 0.9546], ["O", "4e", 0.4441, 0.6745, 0.279]], "relaxed_in": "r²SCAN", "starting_structure": "a measured one from the Crystallography Open Database"}, "ground_state": {"method": "r²SCAN", "program": "our DFT code", "energy_above_hull_meV_per_atom": 0, "magnetic_order_without_4f_moments": "none"}, "notes_on_the_results": {"on_the_method": {"known_error": "We have no test on bands as narrow as its holes', whose masses depend strongly on the functional, and whose real carriers often hop as small polarons."}}, "run_times": {"this_property": ["Our DFT code, r²SCAN single point with band energies, 6 runs (60 atoms, 16 k-points): from 10 s (bands at 1 k-point) to 1.9 min (bands at 320 k-points) on 16 vCPUs (AMD EPYC), summing to 7.7 min.", "BoltzTraP2, band interpolation and Boltzmann transport (60 atoms, 20 bands, 327 irreducible k-points): 6 s on 4 vCPUs (AMD EPYC).", "Together these used 2.0 vCPU-hours."]}}